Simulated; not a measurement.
{"formula": "FeP4", "space_group": "P2_1/c", "property": "electric field gradients and quadrupole couplings", "method": {"name": "r²SCAN", "program": "dft", "known_error": "In our tests on 74 crystals, 83 quadrupole couplings of various elements lay typically 10% from the measured ones, and within 25% four times in five, though small ones can be far off."}, "notes": ["The gradients are for atoms at rest. Vzz is the tensor's principal value of largest size. A site's number counts its element's sites in the structure's order.", "The remaining notes are on the crystal's structure and ground state.", "A real form can lie above another if it is made at high pressure or temperature. DFT can also misrank two forms, as r²SCAN puts rutile above anatase, and hcp Co above bcc.", "r²SCAN puts the magnetic metals Cr, Fe and Co too low in energy beside many of their compounds, so one that has been made can seem unstable, most of all where that element is among its competing phases.", "The gap in r²SCAN is typically 20 to 30% too narrow, by our tests."], "caution": "Some of these results are doubtful; see the notes after them.", "values": {"sites": {"Fe1": {"Vzz_1e21_V_per_m2": 4.8, "asymmetry": 0.6, "Vzz_axis": "towards a neighbouring P"}, "Fe2": {"Vzz_1e21_V_per_m2": 2.56, "asymmetry": 0.96, "Vzz_axis": "at 56° to its shortest bond (to P)"}, "P1": {"Vzz_1e21_V_per_m2": -9.06, "asymmetry": 0.55}, "P2": {"Vzz_1e21_V_per_m2": -8.58, "asymmetry": 0.52}, "P3": {"Vzz_1e21_V_per_m2": -6.38, "asymmetry": 0.24}, "P4": {"Vzz_1e21_V_per_m2": -7.48, "asymmetry": 0.55}, "P5": {"Vzz_1e21_V_per_m2": -6.82, "asymmetry": 0.2}, "P6": {"Vzz_1e21_V_per_m2": -6.22, "asymmetry": 0.41}}}, "structure": {"cell": {"a": 4.615, "b": 13.641, "c": 6.996, "beta": 101.57}, "sites": [["Fe", "2a", 0, 0, 0], ["Fe", "4e", 0.1427, 0.1695, 0.3812], ["P", "4e", 0.0725, 0.7249, 0.8644], ["P", "4e", 0.1961, 0.5535, 0.2506], ["P", "4e", 0.2636, 0.6129, 0.6953], ["P", "4e", 0.3455, 0.1072, 0.1466], ["P", "4e", 0.3687, 0.056, 0.5706], ["P", "4e", 0.4928, 0.2194, 0.9686]], "relaxed_in": "r²SCAN", "starting_structure": "a calculated one from the Materials Project"}, "ground_state": {"method": "r²SCAN", "program": "dft", "energy_above_hull_meV_per_atom": 6, "magnetic_order": "none"}, "notes_on_the_results": {"notes": ["By Löwdin's projections, Fe1's d orbitals hold 7.12 electrons, and dxy + dx²−y² − (dxz + dyz)/2 − dz² is +0.10, with z along the axis of Vzz; Fe2's d orbitals hold 7.12 electrons, and dxy + dx²−y² − (dxz + dyz)/2 − dz² is +0.08, with z along the axis of Vzz. These counts move charge from anions to cations, so they compare only between sites with like neighbours, and to about 0.03 electron. A positive imbalance makes Vzz more positive, but uneven p orbitals, which aren't counted, often outweigh it.", "Where the asymmetry is near 1, Vzz's sign and axis say little.", "The remaining notes are on the crystal's structure and ground state.", "The crystal lies 6 meV per atom above another structure of this formula, a measured one (COD 1539808) in space group C2/c."]}, "run_times": {"this_property": ["r²SCAN single point with electric field gradients (30 atoms, 108 k-points): 15 s on 16 vCPUs (AMD EPYC).", "r²SCAN single point (30 atoms, 108 k-points): 25 s on 16 vCPUs (AMD EPYC).", "Together these used 11 vCPU-minutes."]}}